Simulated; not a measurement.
{"formula": "Zr4Co3Rh", "space_group": "R-3m", "property": "optical response and colour of a metal", "method": {"name": "r²SCAN", "program": "dft", "known_error": "In our tests on 21 metals, its reflectance near 633 nm missed the measured one by 4 percentage points in the median, but by 19 to 28 in copper, TiN and AuAl₂, and in an earlier test by 38 in VN."}, "notes": ["The spectrum is that of independent particles, without local fields or spin–orbit coupling. The free electrons' damping isn't calculated, but taken as 0.1 eV. The transitions between bands are smeared by 0.1 eV, and their lifetimes, which would smooth peaks and dips, are left out.", "A reflectance is a flat surface's at normal incidence, and the colour is that of its mirror reflection in daylight. They and ε are means over polarisations. The film is free-standing and has that mean ε, and the sunlight is AM1.5G. The sphere is far smaller than the wavelength, and a value for a range is a mean over photon energy. The dip is the lowest clear local minimum from 390 to 750 nm, and its place is only rough.", "These are the figures of the magnetic order that is given, and can change much with that order. The plasma energy and colour can be far off if the moments are false.", "The lowest plasmon is taken as the first energy at which ε₁ rises through zero with an ε₂ under 2, or under 5 if that zero is sharp. The strongest peak of energy loss can lie far higher. Over 8 eV ε₁ often grazes zero, so the plasmon can be many eV wide, and another zero could have counted. Its energy hasn't been tested against measurement.", "The remaining notes are on the crystal's structure and ground state.", "r²SCAN puts the magnetic metals Cr, Fe and Co too low in energy beside many of their compounds, so one that has been made can seem unstable, most of all where that element is among its competing phases.", "r²SCAN can give a metal moments that are too large, or that the real one lacks, and can choose the wrong order."], "structure": {"cell": {"a": 4.568, "c": 22.427}, "sites": [["Zr", "6c", 0, 0, 0.1233], ["Zr", "6c", 0, 0, 0.3731], ["Co", "3a", 0, 0, 0], ["Co", "6c", 0, 0, 0.2506], ["Rh", "3b", 0, 0, 0.5]], "relaxed_in": "r²SCAN", "starting_structure": "a calculated one from the Alexandria database"}, "values": {"unscreened_plasma_energy_of_free_electrons_eV": 4.11, "polarisation_of_plasmon_and_onset": "none, as they are those of the mean ε", "lowest_plasmon_eV": 13.75, "interband_onset_eV": null, "reflectance_percent": {"450 nm": 46, "550 nm": 45, "633 nm": 49, "650 nm": 49}, "permittivity_at_633_nm": {"ε1": 4.2, "ε2": 18}, "dip_in_reflectance": {"wavelength_nm": 540, "reflectance_percent": 45}, "interband_ε2": {"0.5 eV": 56, "0.75 eV": 30, "1 eV": 24, "1.25 eV": 17, "1.5 eV": 15, "2 eV": 18, "3 eV": 17, "5 eV": 13}, "colour_CIELAB": {"L*": 74, "a*": 2, "b*": 0, "C*": 2}, "sunlight_absorbed_by_an_opaque_piece_percent": 46, "daylight_through_a_10_nm_film_percent": 27, "width_of_hyperbolic_range_eV": 0.0, "absorption_of_a_small_sphere_in_water_um2_per_um3": {"400 to 700 nm": 12, "700 to 1350 nm": 6.9}, "mean_interband_ε2_from_800_to_2500_nm": 26}, "ground_state": {"method": "r²SCAN", "program": "dft", "energy_above_hull_meV_per_atom": 18, "magnetic_order": "ferromagnetic"}, "notes_on_the_results": {"notes": ["The free electrons' plasma energy is 4.11 eV (4.1 across c and 4.2 along c). The mean ε₁ first rises through zero at 1.37 eV, but with an ε₂ of 16 that is too damped to count as a plasmon. The lowest zero that is sharp, or has little loss, is the plasmon at 13.75 eV.", "Up to 8 eV, the mean ε₂ of the transitions between bands has a local peak of 19 at 1.8 eV. It is already over 1 at 0.3 eV, the lowest energy that is looked at, so no onset is given. A clear window, in which it stays under 1 just above the plasmon, is looked for only where the plasmon lies under 5 eV.", "The absorption of a small sphere of it in water has no strong, clear peak between 0.5 and 5 eV, but rises to 42 μm² per μm³ by 5 eV. The sphere's plasmon needs ε₁ near −3.5 and a small ε₂."]}, "run_times": {"this_property": ["r²SCAN single point with independent-particle optics (8 atoms, 864 k-points, 143 bands, k·p interpolation between the k-points, spin-polarised): 47 s on 16 vCPUs (AMD EPYC)."]}}